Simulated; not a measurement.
{"formula": "GaGeS", "space_group": "R-3m", "property": "Seebeck coefficient against doping and temperature", "of": {"carriers": "electrons"}, "method": {"name": "Boltzmann equation at a constant relaxation time, on r²SCAN's bands with spin–orbit coupling and without rVV10", "program": "The DFT code and BoltzTraP2 26.3.1", "known_error": "In our tests on 18 doped crystals with gaps under 1 eV in r²SCAN, it missed 76 measured coefficients by 24 μV/K in the median, and nine in ten by under 100. Our checks add no k-points between the lines that a note describes, so a value can occasionally be off by several times what they show, above all where many bands cross near an edge, as in a supercell."}, "notes": ["The undoped values hang on the gap, and the coefficient above all on the assumption that electrons and holes have the same relaxation time. At 300 K they hold only for a perfect crystal, since a real one's defects can outnumber so few carriers.", "Each mass is that of one parabolic band with as many electrons and the same conductivity or Seebeck coefficient. Those are of the electrons alone, and count the undoped crystal's own among them.", "The values without an axis are for grains of all orientations side by side.", "While one sign of carrier conducts, the coefficient depends on how the relaxation time changes with energy, and not on its length. The second set of values has scattering in proportion to the density of states, which in doped crystals missed measurements by more, nearly always falling short, and sometimes had the wrong sign.", "Doping only moves the Fermi level in the static crystal's bands, which is crude at 10²¹ per cm³. Phonon drag and polarons are left out, and whether the crystal can be so doped or so heated isn't calculated."], "caution": "Some of these results are doubtful; see the notes after them.", "values": {"net_doping_per_cm3": [1e+18, 1e+19, 1e+20, 1e+21], "seebeck_coefficient_microvolt_per_K": {"300 K": [-264, -104, -34, null], "600 K": [-243, -179, -80, null], "900 K": [-95, -209, -136, null]}, "seebeck_coefficient_with_scattering_by_density_of_states_microvolt_per_K": {"300 K": [-211, -61, 1, null], "600 K": [-260, -118, -4, null], "900 K": [-189, -151, -21, null]}, "seebeck_coefficient_by_axis_microvolt_per_K": {"a": {"300 K": [-267, -107, -39, null], "600 K": [-211, -186, -89, null], "900 K": [-45, -208, -146, null]}, "c": {"300 K": [-260, -97, -16, null], "600 K": [-328, -164, -48, null], "900 K": [-296, -213, -94, null]}}, "conductivity_over_relaxation_time_1e18_per_ohm_m_s": {"300 K": [0.16, 1.4, 9.5, null], "600 K": [0.19, 1.3, 9.1, null], "900 K": [0.62, 1.3, 8.6, null]}, "conductivity_over_relaxation_time_by_axis_1e18_per_ohm_m_s": {"a": {"300 K": [0.16, 1.4, 11, null], "600 K": [0.21, 1.4, 11, null], "900 K": [0.75, 1.4, 10, null]}, "c": {"300 K": [0.15, 1.3, 6.2, null], "600 K": [0.16, 1.1, 5.8, null], "900 K": [0.37, 0.99, 5.3, null]}}, "undoped_seebeck_coefficient_microvolt_per_K": {"300 K": -91, "600 K": -71, "900 K": -55}, "undoped_seebeck_coefficient_with_scattering_by_density_of_states_microvolt_per_K": {"300 K": -491, "600 K": -264, "900 K": -185}, "undoped_seebeck_coefficient_by_axis_microvolt_per_K": {"a": {"300 K": 53, "600 K": 9, "900 K": 1}, "c": {"300 K": -661, "600 K": -393, "900 K": -308}}, "undoped_conductivity_over_relaxation_time_1e18_per_ohm_m_s": {"300 K": 0.0023, "600 K": 0.13, "900 K": 0.6}, "undoped_conductivity_over_relaxation_time_by_axis_1e18_per_ohm_m_s": {"a": {"300 K": 0.0028, "600 K": 0.15, "900 K": 0.73}, "c": {"300 K": 0.0014, "600 K": 0.075, "900 K": 0.32}}, "undoped_carriers_of_each_sign_per_cm3": {"300 K": 8900000000000000.0, "600 K": 5.9e+17, "900 K": 3.3e+18}, "fermi_level_above_the_conduction_band_bottom_eV": {"300 K": [-0.01, 0.09, 0.34, null], "600 K": [-0.07, 0.06, 0.32, null], "900 K": [-0.08, 0.01, 0.28, null]}, "conductivity_mass_in_electron_masses": {"300 K": [0.18, 0.2, 0.3, null], "600 K": [0.21, 0.22, 0.31, null], "900 K": [0.24, 0.25, 0.33, null]}, "seebeck_mass_in_electron_masses": {"300 K": [0.16, 0.17, 0.24, null], "600 K": [0.18, 0.19, 0.3, null], "900 K": [0.22, 0.23, 0.38, null]}, "highest_power_factor_over_relaxation_time_1e10_W_per_m_K2_s": {"300 K": 4.7, "600 K": 20, "900 K": 41}, "doping_at_that_power_factor_per_cm3": {"300 K": 3e+20, "600 K": 3e+20, "900 K": 4e+20}, "seebeck_coefficient_at_that_power_factor_microvolt_per_K": {"300 K": -49, "600 K": -92, "900 K": -122}, "with_a_coefficient_of_at_least_100_microvolt_per_K": {"highest_power_factor_over_relaxation_time_1e10_W_per_m_K2_s": {"300 K": 1.6, "600 K": 4.6}, "doping_at_that_power_factor_per_cm3": {"300 K": 6e+18, "600 K": 4e+19}, "seebeck_coefficient_at_that_power_factor_microvolt_per_K": {"300 K": -130, "600 K": -101}}, "gap_of_these_bands_eV": 0.33}, "structure": {"cell": {"a": 3.765, "c": 32.453}, "sites": [["Ga", "6c", 0, 0, 0.2447], ["Ge", "6c", 0, 0, 0.3192], ["S", "6c", 0, 0, 0.1185]], "relaxed_in": "r²SCAN+rVV10", "starting_structure": "a calculated one from the Alexandria database"}, "ground_state": {"method": "r²SCAN+rVV10", "program": "dft", "energy_above_hull_meV_per_atom": 50, "magnetic_order": "none"}, "notes_on_the_results": {"notes": ["The undoped crystal's own electrons and holes change the coefficient by 10 μV/K or more up to 10¹⁸ per cm³ at 600 K and up to 10¹⁹ at 900 K, and the second set's often at heavier doping and lower temperature too. Those values hang on the gap, and on giving electrons and holes the same relaxation time. r²SCAN usually makes a gap too narrow. HSE06 gives these bands a gap of 0.67 eV.", "The bands have a gap of 0.33 eV, against a gap of 0.43 eV without spin–orbit coupling.", "Within 0.3 eV of their bottom, the conduction bands have minima at the zone-boundary point k = (0, 0, 1.5) (one valley). Here k is in the reciprocal axes of the conventional cell. Valleys with a barrier of under 15 meV between them count as one. Where two bands cross, the interpolation can make the crossing look like a valley.", "The sums count the calculated bands' states within 1.2 eV of the band edges, with BoltzTraP2's limit on the Fermi function's argument (fd._FD_XMAX) set to 60. For the second set, our script finds the mean squared velocity at each energy in bins of 0.005 meV, on up to eight randomly shifted k-meshes.", "BoltzTraP2 interpolated the bands from 246 k-points that symmetry leaves distinct, and misses further points near the edges by about 1 meV. The crystal's lattice planes lie up to 10.8 Å apart, so each k-point near a band edge was put on a line of 12 across the zone, at right angles to those planes. As a check, the sums were repeated with lines of half as many, and with a Fourier series that is smoother from one line to the next, each time with other random shifts. That changes the given tables of Seebeck coefficients and conductivities by 1% or less, with a coefficient's size taken as at least 86 μV/K and at most 500.", "A null Seebeck coefficient at one doping is where the Fermi level would lie over 0.5 eV beyond the gap, which wasn't calculated.", "The highest power factor is sought among the dopings of 10¹⁷ to 10²¹ per cm³ that give the coefficient the carriers' own sign, and leave the Fermi level within 0.5 eV of the gap. At 300, 600 and 900 K it is still rising at one of those limits. At 300 and 600 K its coefficient is under 100 μV/K in size, so the carriers' own conduction of heat would leave a poor thermoelectric.", "The remaining notes are on the crystal's structure and ground state.", "In r²SCAN+rVV10, a gap as narrow as this crystal's is often half the real one, or less."]}, "run_times": {"this_property": ["r²SCAN single point, 2 runs (6 atoms): 7 s (100 k-points) and 11 s (432 k-points) on 4 vCPUs (AMD EPYC).", "r²SCAN single point with band energies, 2 runs (6 atoms, 169 k-points): 6 s (bands at 7 k-points) and 12 s (bands at 89 k-points) on 4 vCPUs (AMD EPYC).", "r²SCAN+SOC single point with band energies, 3 runs (6 atoms, 169 k-points): from 4 s (bands at 49 k-points) to 12 s (bands at 77 k-points) on 16 vCPUs, summing to 24 s.", "r²SCAN+SOC single point with band energies (6 atoms, 169 k-points, bands at 131 k-points): 80 s on 4 vCPUs (Intel Xeon).", "BoltzTraP2, band interpolation and Boltzmann transport, 3 runs (6 atoms, 5 bands): from 7 s (246 irreducible k-points) to 10 s (171 irreducible k-points) on 4 vCPUs (AMD EPYC), summing to 26 s.", "BoltzTraP2, band interpolation and search for valleys (6 atoms, 5 bands, 121 irreducible k-points): 2 s on 4 vCPUs (AMD EPYC).", "Together these used 16 vCPU-minutes."]}}